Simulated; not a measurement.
{"formula": "RbC2N7O6", "space_group": "P-1", "property": "surface energy and band edges", "of": {"face": "(0 1 0)", "termination": "O, with O at 0.86 Å and N at 0.96 Å beneath it as cut"}, "method": {"name": "r²SCAN on a slab, with HSE06 for the band edges that are marked so", "program": "dft", "known_error": "In our tests on ten faces, ionisation energies were on average 0.4 eV off in HSE06 and 0.8 in r²SCAN, and up to 1.1 and 1.7 too low (MgO), and seven faces' affinities 0.3 and 0.4 eV off on average, and up to 0.9 and 1.2; the surface energy is untested."}, "notes": ["The cut parts a slightly buckled plane of atoms, and a face that ends in the whole plane can have very different values.", "The cut breaks 10.4 Rb–O (3.40 to 3.70 Å) and 3.5 Rb–N (3.08 Å) bonds per nm², besides 3.5 Rb–N (3.59 Å) contacts, for the two new faces together.", "The slab is bare and stoichiometric. A learned potential (PET-OMat) chose its cut and starting positions, from which r²SCAN relaxed it, with its middle held. A reconstruction may have been missed.", "The remaining notes are on the crystal's structure and ground state.", "The gap in r²SCAN is typically 20 to 30% too narrow, by our tests."], "caution": "Some of these results are doubtful; see the notes after them.", "values": {"surface_energy_J_per_m2": 0.081, "ionisation_energy_eV": 7.27, "electron_affinity_eV": 4.66, "ionisation_energy_hse06_eV": 8.04, "electron_affinity_hse06_eV": 4.14, "gap_at_face_eV": 2.61, "tensile_surface_stress_averaged_over_directions_N_per_m": 0.1, "outer_atoms_move_out_from_slab_middle_A": {"O": 0.05}}, "structure": {"cell": {"a": 5.901, "b": 7.608, "c": 9.955, "alpha": 84.98, "beta": 78.24, "gamma": 88.39}, "sites": [["Rb", "2i", 0.2426, 0.2029, 0.3354], ["C", "2i", 0.3396, 0.2809, 0.777], ["C", "2i", 0.4822, 0.7035, 0.3492], ["N", "2i", 0.1633, 0.1384, 0.7654], ["N", "2i", 0.2077, 0.4527, 0.8146], ["N", "2i", 0.2155, 0.6206, 0.5138], ["N", "2i", 0.2684, 0.7845, 0.5288], ["N", "2i", 0.3468, 0.5657, 0.4001], ["N", "2i", 0.4369, 0.2158, 0.9087], ["N", "2i", 0.437, 0.8411, 0.4254], ["O", "2i", 0.0009, 0.5471, 0.1684], ["O", "2i", 0.0633, 0.1671, 0.671], ["O", "2i", 0.1421, 0.0122, 0.8497], ["O", "2i", 0.3265, 0.2592, 0.0173], ["O", "2i", 0.3307, 0.5728, 0.8265], ["O", "2i", 0.3898, 0.8742, 0.1108]], "relaxed_in": "r²SCAN", "starting_structure": "a measured one from the Crystallography Open Database", "slab": {"atoms": 96, "thickness_A": 22.7, "surface_cell": {"a": 5.9, "b": 9.95, "gamma": 101.8}}}, "ground_state": {"method": "r²SCAN", "program": "dft", "energy_above_hull_meV_per_atom": 732, "magnetic_order": "none"}, "notes_on_the_results": {"notes": ["The face is weakly bound and r²SCAN lacks long-range dispersion forces, so its surface energy may be too low."]}, "run_times": {"this_property": ["The learned potential PET-OMat, first guess at the structure, which DFT may not use (32 atoms): 18 s on 4 vCPUs (Intel Xeon).", "The learned potential PET-OMat, screening and relaxations of candidate slabs, 3 runs (at most 128 atoms): from 3.8 min (1 face) to 21 min (16 faces) on 16 vCPUs (AMD EPYC), summing to 31 min.", "r²SCAN relaxation in a fixed cell, unconverged (64 atoms, 6 k-points, cell with vacuum, 50 steps): 3.0 min on 16 vCPUs (AMD EPYC).", "r²SCAN relaxation in a fixed cell, 7 runs (cell with vacuum): from 22 s (64 atoms, 6 k-points, 8 steps) to 54 s (96 atoms, 6 k-points, 9 steps) on 16 vCPUs, summing to 4.8 min.", "r²SCAN single point, 14 runs: from 7 s (32 atoms, 36 k-points) to 31 s (96 atoms, 12 k-points, cell with vacuum) on 16 vCPUs, summing to 4.0 min.", "r²SCAN single point with band energies, 4 runs: from 8 s (32 atoms, 24 k-points, bands at 1 k-point) to 78 s (96 atoms, 12 k-points, bands at 22 k-points, cell with vacuum) on 16 vCPUs (AMD EPYC), summing to 3.5 min.", "r²SCAN single point with band energies (32 atoms, 18 k-points, bands at 1 k-point): 13 s on 4 vCPUs (AMD EPYC).", "HSE06 single point with band energies (32 atoms, 24 k-points, bands at 3 k-points): 18 s on 32 vCPUs (AMD EPYC).", "HSE06 single point, 3 runs (64 atoms, cell with vacuum): from 61 s (4 k-points) to 89 s (6 k-points) on 16 vCPUs, summing to 3.8 min.", "Together these used 13 vCPU-hours.", "These runs were for 4 cuts of its faces together."]}}